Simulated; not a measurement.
{"formula": "Cu6IrO8Cl", "space_group": "Fm-3m", "property": "magnetic ground state among collinear orders", "method": {"name": "r²SCAN+U (U = 3 eV on Cu)", "program": "dft", "known_error": "It can choose the wrong order, or give one to a crystal that really has none, and on three antiferromagnets of divalent Cu in our tests, r²SCAN with a U made the strongest coupling 1.3 to 1.9 times the measured one. Its competing phases and elements may have used any of our builds. Put on one zero, their energies agreed within 0.13 meV per atom in nine of ten, but about one magnetic run in fifty ended in another state."}, "notes": ["The moments are spins alone, and a site's is that within a sphere whose radius is about 0.4 of its atom's shortest bond.", "The values with spin–orbit coupling rest on a further run, with no atom moved and the spins started along c. All the others leave it out.", "In our tests on ten oxides and oxychlorides of divalent Cu, the gap in r²SCAN with a U missed measured ones by 0.4 eV on average, and was from 1.0 too narrow to 0.4 too wide.", "Where Cu is beyond divalent, the gap and the moments can be false: r²SCAN with a U gave both to LaCuO₃, whose films are paramagnetic metals (Wang et al., arXiv:2504.07369, 2025)."], "caution": "Some of these results are doubtful; see the notes after them.", "values": {"magnetic_order": "antiferromagnetic", "kind_of_order_is_decided_in_this_method": true, "net_moment_μB_per_formula_unit": 0.0, "site_moments_μB": {"Cu": [0.64, -0.64], "O": [0.06, -0.06]}, "with_spin_orbit": {"sizes_of_spin_moments_μB": {"Cu": 0.64}}, "without_it_on_the_same_k_points": {"sizes_of_spin_moments_μB": {"Cu": 0.64}}, "list_of_orders": [{"order": "the ground state's order (spins opposed in 2/3 of the Cu–Cu pairs at 3.21 Å, 4/9 at 4.53 Å and 1/3 at 5.55 Å)", "energy_meV_per_magnetic_atom": -41}, {"order": "spins opposed in 2/3 of the Cu–Cu pairs at 3.21 Å, 1/3 at 4.53 Å and 2/3 at 5.55 Å", "energy_meV_per_magnetic_atom": -40}, {"order": "spins opposed in half of the Cu–Cu pairs at 3.21 Å, all at 4.53 Å and half at 5.55 Å", "energy_meV_per_magnetic_atom": -40}, {"order": "spins opposed in 2/3 of the Cu–Cu pairs at 3.21 Å, 1/3 at 4.53 Å and 1/3 at 5.55 Å", "energy_meV_per_magnetic_atom": -37}, {"order": "parallel spins", "energy_meV_per_magnetic_atom": 0}]}, "structure": {"cell": {"a": 9.062}, "sites": [["Cu", "24d", 0, 0.25, 0.25], ["Ir", "4a", 0, 0, 0], ["O", "32f", 0.1347, 0.1347, 0.1347], ["Cl", "4b", 0.5, 0.5, 0.5]], "relaxed_in": "r²SCAN+U (U = 3 eV on Cu)", "starting_structure": "a calculated one, made by putting other elements into a structure from the Materials Project or the Crystallography Open Database and relaxing it with the learned potential PET-OMat"}, "ground_state": {"method": "r²SCAN+U", "program": "dft", "energy_above_hull_meV_per_atom": 0}, "notes_on_the_results": {"notes": ["By their coarse meshes of k-points, the list's energies can be several meV off.", "Spins are opposed in 2/3 of the Cu–Cu pairs at 3.20 Å and in 4/9 at 4.53 Å.", "This is the lowest state found from 11 collinear starts. The list's distances and energies, per Cu, are from rougher runs with fewer k-points, on the structure relaxed from parallel spins. With the two compared states relaxed and with the full k-points, this state lies 44 meV per Cu below parallel spins. In rougher runs, whose k-points may differ, another magnetic order lies only 0.8 meV per Cu above the one that is given, and has a gap in r²SCAN+U that is about 0.5 eV narrower. The list leaves out further states, from −36 up.", "In its magnetic order, a distortion shifts atoms by up to 0.04 Å, which is averaged out in the structure that is given.", "The electrons with a U may settle in several states, and this is the lowest that a search found in this cell."]}}